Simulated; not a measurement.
{"formula": "NiP2", "space_group": "C2/c", "property": "spin–orbit splittings at the band edges", "method": {"name": "r²SCAN with spin–orbit coupling", "program": "dft", "known_error": "In our tests on 11 semiconductors with no atom heavier than tellurium, r²SCAN's split-off energies were typically 5% under the measured ones (in Carrier and Wei, arXiv:cond-mat/0403409), while its gaps are usually too narrow, and its spin splittings have had only one test against measurement (Sakano et al., arXiv:1205.3005)."}, "notes": ["The bands, and so the gap, were made self-consistent with spin–orbit coupling, with no atom moved.", "The crystal has an inversion, which with time reversal keeps every level twofold, so no band's spins are split.", "Coordinates of k are in the reciprocal axes of the conventional cell.", "The remaining notes are on the crystal's structure and ground state.", "A real form can lie above another if it is made at high pressure or temperature. DFT can also misrank two forms, as r²SCAN puts rutile above anatase, and hcp Co above bcc."], "caution": "The crystal's structure or ground state is in some doubt; see the notes after the results.", "values": {"r²SCAN_gap_without_the_coupling_eV": 0.49, "r²SCAN_gap_with_the_coupling_eV": 0.48, "valence_top_at": "near k = (0.44, 0.19, −0.42)", "conduction_bottom_at": "near k = (0.5, 0, −0.62)", "valence_spin_splitting_meV": 0, "valence_spin_splitting_coefficient_α_eV_Å": 0, "conduction_spin_splitting_meV": 0, "conduction_spin_splitting_coefficient_α_eV_Å": 0}, "measured": ["The measured band gap is 0.73 eV, at room temperature, by optical absorption, on a single crystal, taken here to be of the form with space group C2/c (Odile et al., Inorganic Chemistry, 1978).", "A measured gap includes the effects of vibrations and of spin–orbit coupling, which usually narrow it, and an optical one is lower again by the exciton's binding. Where the gap is indirect, a value that isn't said to be direct or indirect may be the lowest direct gap.", "Measured: band gap 0.5 eV (monoclinic, polycrystal, thermal gap extrapolated to 0 K, resistivity vs temperature).", "Measured: band gap 0.5 eV (monoclinic, polycrystal, thermal gap, extrapolated to 0 K, resistivity versus temperature).", "Measured: optical gap 0.73 eV (298 K)."], "structure": {"cell": {"a": 6.472, "b": 5.574, "c": 5.596, "beta": 119.16}, "sites": [["Ni", "4c", 0.25, 0.25, 0], ["P", "8f", 0.1953, 0.115, 0.3332]], "relaxed_in": "r²SCAN", "starting_structure": "a measured one from the Crystallography Open Database"}, "ground_state": {"method": "r²SCAN", "program": "dft", "energy_above_hull_meV_per_atom": 20, "magnetic_order": "none"}, "notes_on_the_results": {"notes": ["Without the coupling, neither edge is a threefold level that lies clear of the other bands, so no split-off energy is given.", "The remaining notes are on the crystal's structure and ground state.", "The crystal lies 20 meV per atom above another structure of this formula, one built by analogy with a form of CoP₂, in space group Pnnm.", "In r²SCAN, a gap as narrow as this crystal's is often half the real one, or less."]}, "run_times": {"this_property": ["r²SCAN+SOC single point with band energies (6 atoms, 175 k-points, with a search for the band edges over many further k-points): 8 s on 16 vCPUs (AMD EPYC)."]}}